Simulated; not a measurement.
{"formula": "LiCu2PdCl6", "space_group": "P1", "property": "magnetic ground state among collinear orders", "method": {"name": "r²SCAN", "program": "dft", "known_error": "On insulators without a U in our tests, it told rightly whether a magnet has a net moment or is an antiferromagnet in 124 of 135, missed measured ordered moments by 0.4 μB on average, and gave an order to 9 of 22 that really have none. Its competing phases and elements may have used any of our builds. Put on one zero, their energies agreed within 0.13 meV per atom in nine of ten, but about one magnetic run in fifty ended in another state."}, "notes": ["The moments are spins alone, and a site's is that within a sphere whose radius is about 0.4 of its atom's shortest bond.", "A label such as Cu1 counts that element's sites, in the structure's order.", "r²SCAN binds monovalent Cu in halides too weakly against divalent Cu and the metal, by 0.3 to 0.5 eV for each Cu atom in our tests against measurement. So it makes the real CuCl, CuBr and CuI unstable, and halides with less Cu too stable."], "caution": "Some of these results are doubtful; see the notes after them.", "values": {"magnetic_order": "ferromagnetic", "kind_of_order_is_decided_in_this_method": false, "net_moment_μB_per_formula_unit": 1.0, "magnetisation_T": 0.054, "site_moments_μB": {"Cu1": 0.29, "Cu2": 0.37, "Pd": 0.03, "Cl2": 0.03, "Cl3": 0.08, "Cl4": 0.06, "Cl5": 0.03}, "list_of_orders": [{"order": "parallel spins", "energy_meV_per_magnetic_atom": 0}, {"order": "spins opposed in none of the Cu1–Cu2 pairs at 4.34 Å, all at 4.56 Å and all at 5.25 Å", "energy_meV_per_magnetic_atom": 0.9}, {"order": "spins opposed in none of the Cu1–Cu2 pairs at 4.34 Å, none at 4.56 Å and all at 5.25 Å", "energy_meV_per_magnetic_atom": 1.2}, {"order": "spins opposed in none of the Cu1–Cu2 pairs at 4.34 Å, all at 4.56 Å and none at 5.25 Å", "energy_meV_per_magnetic_atom": 1.3}]}, "structure": {"cell": {"a": 6.322, "b": 6.459, "c": 6.334, "alpha": 87.75, "beta": 64.45, "gamma": 68.1}, "sites": [["Li", "1a", 0, 0, 0], ["Cu", "1a", 0.4506, 0.387, 0.8338], ["Cu", "1a", 0.4626, 0.8576, 0.2763], ["Pd", "1a", 0.9872, 0.5394, 0.5514], ["Cl", "1a", 0.1488, 0.3022, 0.7875], ["Cl", "1a", 0.1764, 0.7712, 0.5977], ["Cl", "1a", 0.4114, 0.7243, -0.0148], ["Cl", "1a", 0.5411, 0.1565, 0.1027], ["Cl", "1a", 0.8157, 0.3021, 0.4914], ["Cl", "1a", 0.8023, 0.7945, 0.3516]], "relaxed_in": "r²SCAN", "starting_structure": "a calculated one from the Alexandria database"}, "ground_state": {"method": "r²SCAN", "program": "dft", "energy_above_hull_meV_per_atom": 53}, "notes_on_the_results": {"notes": ["By their coarse meshes of k-points, the list's energies can be several meV off.", "The crystal's relaxation moved far from the starting structure.", "The magnetic order is undecided, since the lowest states are too close to rank with confidence. One of them has opposed spins and no net moment, and the values are for another.", "This is the lowest state found from 21 collinear starts. The list's distances and energies, per Cu, are from rougher runs with fewer k-points, on the structure relaxed from parallel spins. With the full k-points, and relaxed only where that promised a gain, the best other state lies 0.9 meV per Cu higher. The list leaves out further states, from +5.9 up.", "Without a U, the gap in r²SCAN of a compound with moments on an open d shell can be several times too narrow."]}}